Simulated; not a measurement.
{"formula": "Cu2HgSiS4", "space_group": "I-42m", "property": "Seebeck coefficient against doping and temperature", "of": {"carriers": "holes"}, "method": {"name": "Boltzmann equation at a constant relaxation time, on r²SCAN's bands with spin–orbit coupling", "program": "The DFT code and BoltzTraP2 26.3.1", "known_error": "In our tests on 18 doped crystals with gaps under 1 eV in r²SCAN, it missed 76 measured coefficients by 24 μV/K in the median, and nine in ten by under 100."}, "notes": ["BoltzTraP2 interpolated the bands from 200 k-points that symmetry leaves distinct, and misses further points near the edges by about 1 meV.", "Each mass is that of one parabolic band with as many holes and the same conductivity or Seebeck coefficient. Those are of the holes alone, and count the undoped crystal's own among them.", "The values without an axis are for grains of all orientations side by side.", "While one sign of carrier conducts, the coefficient depends on how the relaxation time changes with energy, and not on its length. The second set of values has scattering in proportion to the density of states, which in doped crystals missed measurements by more, nearly always falling short, and sometimes had the wrong sign.", "Doping only moves the Fermi level in the static crystal's bands, which is crude at 10²¹ per cm³. Phonon drag and polarons are left out, and whether the crystal can be so doped or so heated isn't calculated.", "The remaining notes are on the crystal's structure and ground state.", "r²SCAN puts Cu's and Ag's filled d levels too high, so such a compound's gap is typically 0.6 to 1.1 eV too narrow, and can close."], "caution": "Some of these results are doubtful; see the notes after them.", "values": {"net_doping_per_cm3": [1e+18, 1e+19, 1e+20, 1e+21], "seebeck_coefficient_microvolt_per_K": {"300 K": [626, 431, 253, 111], "600 K": [711, 559, 365, 186], "900 K": [-162, 478, 416, 226]}, "seebeck_coefficient_with_scattering_by_density_of_states_microvolt_per_K": {"300 K": [464, 274, 131, 44], "600 K": [-216, 412, 246, 99], "900 K": [-365, -386, 247, 149]}, "seebeck_coefficient_by_axis_microvolt_per_K": {"a": {"300 K": [628, 433, 255, 118], "600 K": [714, 567, 373, 194], "900 K": [-183, 475, 422, 231]}, "c": {"300 K": [623, 428, 248, 96], "600 K": [702, 541, 346, 165], "900 K": [-96, 489, 399, 210]}}, "conductivity_over_relaxation_time_1e18_per_ohm_m_s": {"300 K": [0.022, 0.22, 2.2, 21], "600 K": [0.021, 0.2, 2.0, 19], "900 K": [0.14, 0.19, 1.7, 16]}, "conductivity_over_relaxation_time_by_axis_1e18_per_ohm_m_s": {"a": {"300 K": [0.022, 0.22, 2.2, 22], "600 K": [0.022, 0.21, 2.1, 20], "900 K": [0.16, 0.21, 1.8, 18]}, "c": {"300 K": [0.022, 0.22, 2.2, 20], "600 K": [0.019, 0.18, 1.8, 16], "900 K": [0.099, 0.16, 1.4, 13]}}, "undoped_seebeck_coefficient_microvolt_per_K": {"600 K": -377, "900 K": -261}, "undoped_seebeck_coefficient_with_scattering_by_density_of_states_microvolt_per_K": {"600 K": -537, "900 K": -340}, "undoped_seebeck_coefficient_by_axis_microvolt_per_K": {"a": {"600 K": -395, "900 K": -277}, "c": {"600 K": -326, "900 K": -204}}, "undoped_conductivity_over_relaxation_time_1e18_per_ohm_m_s": {"600 K": 0.0098, "900 K": 0.17}, "undoped_conductivity_over_relaxation_time_by_axis_1e18_per_ohm_m_s": {"a": {"600 K": 0.011, "900 K": 0.2}, "c": {"600 K": 0.0074, "900 K": 0.12}}, "undoped_carriers_of_each_sign_per_cm3": {"600 K": 7.2e+16, "900 K": 1.5e+18}, "fermi_level_below_the_valence_band_top_eV": {"300 K": [-0.1, -0.04, 0.03, 0.13], "600 K": [-0.29, -0.17, -0.05, 0.1], "900 K": [-0.45, -0.33, -0.15, 0.04]}, "conductivity_mass_in_electron_masses": {"300 K": [1.3, 1.3, 1.3, 1.3], "600 K": [1.4, 1.4, 1.4, 1.5], "900 K": [1.7, 1.7, 1.7, 1.8]}, "seebeck_mass_in_electron_masses": {"300 K": [2.8, 2.9, 3.2, 4.1], "600 K": [3.9, 3.9, 3.9, 4.2], "900 K": [4.0, 4.0, 4.0, 4.0]}, "highest_power_factor_over_relaxation_time_1e10_W_per_m_K2_s": {"300 K": 26, "600 K": 64, "900 K": 81}, "doping_at_that_power_factor_per_cm3": {"300 K": 1e+21, "600 K": 1e+21, "900 K": 1e+21}, "seebeck_coefficient_at_that_power_factor_microvolt_per_K": {"300 K": 111, "600 K": 186, "900 K": 226}, "gap_of_these_bands_eV": 0.66}, "structure": {"cell": {"a": 5.467, "c": 10.276}, "sites": [["Cu", "4d", 0, 0.5, 0.25], ["Hg", "2a", 0, 0, 0], ["Si", "2b", 0, 0, 0.5], ["S", "8i", 0.2167, 0.2167, 0.3692]], "relaxed_in": "r²SCAN", "starting_structure": "a calculated one from the Alexandria database"}, "ground_state": {"method": "r²SCAN", "program": "dft", "energy_above_hull_meV_per_atom": 0, "magnetic_order": "none"}, "notes_on_the_results": {"notes": ["The undoped crystal's own electrons and holes change the coefficient by 10 μV/K or more up to 10¹⁸ per cm³ at 600 K and up to 10¹⁹ at 900 K, and the second set's often at heavier doping and lower temperature too. Those values, of which some even have their sign reversed, hang on the gap, and on giving electrons and holes the same relaxation time. r²SCAN usually makes a gap too narrow. HSE06 gives these bands a gap of 1.56 eV.", "The bands have a gap of 0.66 eV, against a gap of 0.70 eV without spin–orbit coupling.", "Within 0.3 eV of their top, the valence bands have maxima at Γ (one valley), at Γ (one valley, 0.06 eV lower), at Γ (one valley, 0.08 eV lower), at the zone-boundary point k = (0.5, 0.5, 0) (2 valleys, 0.14 eV lower) and further off at other points. Here k is in the reciprocal axes of the conventional cell. Valleys with a barrier of under 15 meV between them count as one.", "The undoped values hang on the gap, and the coefficient above all on the assumption that electrons and holes have the same relaxation time. At 600 K they hold only for a perfect crystal, since a real one's defects can outnumber so few carriers. At 300 K the gap is too wide for the sums to give them.", "The highest power factor is sought among the dopings of 10¹⁷ to 10²¹ per cm³ that give the coefficient the carriers' own sign, and leave the Fermi level within 0.5 eV of the gap. At 300, 600 and 900 K it is still rising at one of those limits."]}, "run_times": {"this_property": ["r²SCAN+SOC single point with band energies, 3 runs (8 atoms, 147 k-points): from 12 s (bands at 30 k-points) to 22 s (bands at 109 k-points) on 16 vCPUs (AMD EPYC), summing to 52 s.", "r²SCAN+SOC single point with band energies (8 atoms, 147 k-points, bands at 3 k-points): 20 s on 4 vCPUs (AMD EPYC).", "BoltzTraP2, band interpolation and Boltzmann transport (8 atoms, 12 bands, 200 irreducible k-points): 13 s on 4 vCPUs (AMD EPYC).", "BoltzTraP2, band interpolation and search for valleys (8 atoms, 12 bands, 200 irreducible k-points): 13 s on 4 vCPUs (AMD EPYC).", "Together these used 17 vCPU-minutes."]}}